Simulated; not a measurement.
{"series": "The Ca–Ge system: Hall coefficients", "what_changes": "the structure, and the share of Ge where the formulas differ", "about": "These values are gathered from the members' own records, and the series may have further members that aren't given here. A pair of members is compared in the methods that have both. The methods disagree on it if two put it in opposite orders, each by more than any stated margin, and it's otherwise too close to tell if one is within that margin. Signs are counted likewise. A percentage is null where the mean size is within the margin. Agreement between methods doesn't show that they're right.", "quantities": [{"quantity": "the mean weak-field Hall coefficient at 295 K, for equal mean free paths, in 1e-10 m³/C", "methods_and_checks": ["Plane-wave PAW DFT, on perfect crystals at zero pressure, some of which may really be disordered, or stable only at another pressure or temperature. The main method is r²SCAN. Every method takes the main one's 0 K lattice. The transport is semiclassical, and the scattering isn't calculated: all states are assumed to have equal paths. The mean is a third of the Hall tensor's trace, and is negative for electrons. Our Hall coefficients missed their lab check, which was fixed beforehand for equal paths. In 15 nonmagnetic compounds at room temperature, two of them silicides and none an aluminide, the main method's differed from the measured ones by a median 59%, with one sign wrong, and 5 of 14 elements' signs were wrong too. For equal times the compounds' differed by 57%, with no sign wrong. With the phonons' own scattering they differed by 39%, with no sign wrong, in the 14 that gave a value. Most of the measurements are of films or were read off figures, and three doubtful ones were left out. Other studies of three of our worst misses, which we looked for only afterwards, differ from those used by up to tenfold and lie nearer to ours, so these figures may overstate our errors up to twofold."], "members": [{"member": "Ca5Ge3 (I4/mcm)", "note": "In r²SCAN the search found a spin-polarised state 0.2 meV an atom lower, with next to no net moment on any atom. It wasn't taken, so the values are those of the state without spin. r²SCAN tends to overstate metals' magnetism, so the real crystal may have no such state. In r²SCAN, LAK, HSE06 and r²SCAN with spin–orbit coupling its Fermi surface is small, so a slight shift of its bands or slight doping could change these values greatly. For a field along at least one axis, the Hall coefficient's sign depends on the scattering. In r²SCAN its bands' parts of the mean Hall coefficient for equal paths nearly cancel, so unequal scattering could change even its sign.", "r²SCAN": -10.5, "PBEsol": 5.34, "LAK": -14.9, "HSE06": -12.5, "r²SCAN with spin–orbit coupling": -14.9}, {"member": "CaGe (Cmcm)", "note": "The mean Hall coefficient's sign depends on the scattering: r²SCAN's for equal paths is the opposite of that for equal times and the phonons' own scattering in r²SCAN and RPBE, and so may be wrong. In r²SCAN its bands' parts of the mean Hall coefficient for equal paths nearly cancel, so unequal scattering could change even its sign. In r²SCAN its ρλ differs 2.7-fold between directions, so a polycrystal's Hall coefficient can lie far from this mean.", "r²SCAN": -3.25, "PBEsol": -2.92, "LAK": -3.05, "HSE06": -3.47, "r²SCAN with spin–orbit coupling": -3.2}, {"member": "CaGe2 (P6_3mc)", "note": "The mean Hall coefficient's sign depends on the scattering: r²SCAN's for equal paths is the opposite of that for equal times, and so may be wrong.", "r²SCAN": -71.7, "PBEsol": -39.5, "LAK": -99.2, "HSE06": -75.0, "r²SCAN with spin–orbit coupling": -71.9}, {"member": "CaGe2 (R-3m)", "note": "The mean Hall coefficient's sign depends on the scattering: r²SCAN's for equal paths is the opposite of that for equal times, and so may be wrong.", "r²SCAN": -58.8, "PBEsol": -29.9, "LAK": -66.8, "HSE06": -68.8, "r²SCAN with spin–orbit coupling": -58.9}], "agreement": {"margin": 0.05, "all methods": {"on_each_member's_sign": {"agree": 3, "disagree": 1}, "on_each_pair's_order": {"agree": 5, "disagree": 1}}, "PBEsol against r²SCAN": {"on_each_member's_sign": {"agree": 3, "disagree": 1}, "on_each_pair's_order": {"agree": 5, "disagree": 1}, "mean_difference": 19.3, "mean_absolute_difference_as_percent_of_the_mean_size": 53.6, "mean_absolute_difference_in_changes_between_members_as_percent_of_their_mean_size": 42.8}, "LAK against r²SCAN": {"on_each_member's_sign": {"agree": 4, "disagree": 0}, "on_each_pair's_order": {"agree": 6, "disagree": 0}, "mean_difference": -9.93, "mean_absolute_difference_as_percent_of_the_mean_size": 27.8, "mean_absolute_difference_in_changes_between_members_as_percent_of_their_mean_size": 34.2}, "HSE06 against r²SCAN": {"on_each_member's_sign": {"agree": 4, "disagree": 0}, "on_each_pair's_order": {"agree": 6, "disagree": 0}, "mean_difference": -3.88, "mean_absolute_difference_as_percent_of_the_mean_size": 10.8, "mean_absolute_difference_in_changes_between_members_as_percent_of_their_mean_size": 12.1}, "r²SCAN with spin–orbit coupling against r²SCAN": {"on_each_member's_sign": {"agree": 4, "disagree": 0}, "on_each_pair's_order": {"agree": 6, "disagree": 0}, "mean_difference": -1.16, "mean_absolute_difference_as_percent_of_the_mean_size": 3.3, "mean_absolute_difference_in_changes_between_members_as_percent_of_their_mean_size": 5.3}}}, {"quantity": "the mean weak-field Hall coefficient at 295 K, for equal relaxation times, in 1e-10 m³/C", "methods_and_checks": ["Plane-wave PAW DFT, on perfect crystals at zero pressure, some of which may really be disordered, or stable only at another pressure or temperature. The main method is r²SCAN. Every method takes the main one's 0 K lattice. The transport is semiclassical, and the scattering isn't calculated: all states are assumed to have equal times. The mean is a third of the Hall tensor's trace, and is negative for electrons. Our Hall coefficients missed their lab check, which was fixed beforehand for equal paths. In 15 nonmagnetic compounds at room temperature, two of them silicides and none an aluminide, the main method's differed from the measured ones by a median 59%, with one sign wrong, and 5 of 14 elements' signs were wrong too. For equal times the compounds' differed by 57%, with no sign wrong. With the phonons' own scattering they differed by 39%, with no sign wrong, in the 14 that gave a value. Most of the measurements are of films or were read off figures, and three doubtful ones were left out. Other studies of three of our worst misses, which we looked for only afterwards, differ from those used by up to tenfold and lie nearer to ours, so these figures may overstate our errors up to twofold."], "members": [{"member": "Ca5Ge3 (I4/mcm)", "note": "In r²SCAN the search found a spin-polarised state 0.2 meV an atom lower, with next to no net moment on any atom. It wasn't taken, so the values are those of the state without spin. r²SCAN tends to overstate metals' magnetism, so the real crystal may have no such state. In r²SCAN, LAK, HSE06 and r²SCAN with spin–orbit coupling its Fermi surface is small, so a slight shift of its bands or slight doping could change these values greatly. For a field along at least one axis, the Hall coefficient's sign depends on the scattering. In r²SCAN its bands' parts of the mean Hall coefficient for equal paths nearly cancel, so unequal scattering could change even its sign.", "r²SCAN": -215.0, "PBEsol": -80.4, "LAK": -244.0, "HSE06": -319.0, "r²SCAN with spin–orbit coupling": -217.0}, {"member": "CaGe (Cmcm)", "note": "The mean Hall coefficient's sign depends on the scattering: r²SCAN's for equal paths is the opposite of that for equal times and the phonons' own scattering in r²SCAN and RPBE, and so may be wrong. In r²SCAN its bands' parts of the mean Hall coefficient for equal paths nearly cancel, so unequal scattering could change even its sign. In r²SCAN its ρλ differs 2.7-fold between directions, so a polycrystal's Hall coefficient can lie far from this mean.", "r²SCAN": 2.78, "PBEsol": 2.43, "LAK": 4.97, "HSE06": 2.65, "r²SCAN with spin–orbit coupling": 2.89}, {"member": "CaGe2 (P6_3mc)", "note": "The mean Hall coefficient's sign depends on the scattering: r²SCAN's for equal paths is the opposite of that for equal times, and so may be wrong.", "r²SCAN": 35.9, "PBEsol": 1.92, "LAK": 91.1, "HSE06": 29.9, "r²SCAN with spin–orbit coupling": 35.7}, {"member": "CaGe2 (R-3m)", "note": "The mean Hall coefficient's sign depends on the scattering: r²SCAN's for equal paths is the opposite of that for equal times, and so may be wrong.", "r²SCAN": 46.0, "PBEsol": 9.32, "LAK": 96.4, "HSE06": 35.6, "r²SCAN with spin–orbit coupling": 45.9}], "agreement": {"margin": 0.05, "all methods": {"on_each_member's_sign": {"agree": 4, "disagree": 0}, "on_each_pair's_order": {"agree": 5, "disagree": 1}}, "PBEsol against r²SCAN": {"on_each_member's_sign": {"agree": 4, "disagree": 0}, "on_each_pair's_order": {"agree": 5, "disagree": 1}, "mean_difference": 15.9, "mean_absolute_difference_as_percent_of_the_mean_size": 68.6, "mean_absolute_difference_in_changes_between_members_as_percent_of_their_mean_size": 67.1}, "LAK against r²SCAN": {"on_each_member's_sign": {"agree": 4, "disagree": 0}, "on_each_pair's_order": {"agree": 6, "disagree": 0}, "mean_difference": 19.7, "mean_absolute_difference_as_percent_of_the_mean_size": 45.6, "mean_absolute_difference_in_changes_between_members_as_percent_of_their_mean_size": 36.9}, "HSE06 against r²SCAN": {"on_each_member's_sign": {"agree": 4, "disagree": 0}, "on_each_pair's_order": {"agree": 6, "disagree": 0}, "mean_difference": -30.1, "mean_absolute_difference_as_percent_of_the_mean_size": 40.2, "mean_absolute_difference_in_changes_between_members_as_percent_of_their_mean_size": 38.7}, "r²SCAN with spin–orbit coupling against r²SCAN": {"on_each_member's_sign": {"agree": 4, "disagree": 0}, "on_each_pair's_order": {"agree": 6, "disagree": 0}, "mean_difference": -0.547, "mean_absolute_difference_as_percent_of_the_mean_size": 0.8, "mean_absolute_difference_in_changes_between_members_as_percent_of_their_mean_size": 0.8}}}, {"quantity": "the transverse magnetoresistance at 295 K, in 10 T and for a path of 10 nm, in %", "methods_and_checks": ["Plane-wave PAW DFT, on perfect crystals at zero pressure, some of which may really be disordered, or stable only at another pressure or temperature. The main method is r²SCAN. Every method takes the main one's 0 K lattice. The transport is semiclassical, and the scattering isn't calculated: all states are assumed to have equal paths. It's a mean over three axes at right angles, and has no lab check."], "members": [{"member": "Ca5Ge3 (I4/mcm)", "note": "In r²SCAN the search found a spin-polarised state 0.2 meV an atom lower, with next to no net moment on any atom. It wasn't taken, so the values are those of the state without spin. r²SCAN tends to overstate metals' magnetism, so the real crystal may have no such state. In r²SCAN, LAK, HSE06 and r²SCAN with spin–orbit coupling its Fermi surface is small, so a slight shift of its bands or slight doping could change these values greatly.", "r²SCAN": 2.5, "PBEsol": 2.8, "LAK": 2.4, "HSE06": 2.6, "r²SCAN with spin–orbit coupling": 2.3}, {"member": "CaGe (Cmcm)", "r²SCAN": 0.6, "PBEsol": 0.77, "LAK": 0.68, "HSE06": 0.63, "r²SCAN with spin–orbit coupling": 0.98}, {"member": "CaGe2 (P6_3mc)", "r²SCAN": 2.3, "PBEsol": 1.9, "LAK": 2.9, "HSE06": 2.2, "r²SCAN with spin–orbit coupling": 2.3}, {"member": "CaGe2 (R-3m)", "r²SCAN": 2.5, "PBEsol": 2.0, "LAK": 2.8, "HSE06": 2.5, "r²SCAN with spin–orbit coupling": 2.5}], "agreement": {"margin": 0.01, "all methods": {"on_each_member's_sign": {"agree": 4, "disagree": 0}, "on_each_pair's_order": {"agree": 3, "disagree": 3}}, "PBEsol against r²SCAN": {"on_each_member's_sign": {"agree": 4, "disagree": 0}, "on_each_pair's_order": {"agree": 5, "disagree": 0, "too_close_to_tell": 1}, "mean_difference": -0.108, "mean_absolute_difference_as_percent_of_the_mean_size": 17.3, "mean_absolute_difference_in_changes_between_members_as_percent_of_their_mean_size": 50.3}, "LAK against r²SCAN": {"on_each_member's_sign": {"agree": 4, "disagree": 0}, "on_each_pair's_order": {"agree": 3, "disagree": 2, "too_close_to_tell": 1}, "mean_difference": 0.22, "mean_absolute_difference_as_percent_of_the_mean_size": 13.7, "mean_absolute_difference_in_changes_between_members_as_percent_of_their_mean_size": 39.3}, "HSE06 against r²SCAN": {"on_each_member's_sign": {"agree": 4, "disagree": 0}, "on_each_pair's_order": {"agree": 5, "disagree": 0, "too_close_to_tell": 1}, "mean_difference": 0.0075, "mean_absolute_difference_as_percent_of_the_mean_size": 2.9, "mean_absolute_difference_in_changes_between_members_as_percent_of_their_mean_size": 10.7}, "r²SCAN with spin–orbit coupling against r²SCAN": {"on_each_member's_sign": {"agree": 4, "disagree": 0}, "on_each_pair's_order": {"agree": 4, "disagree": 0, "too_close_to_tell": 2}, "mean_difference": 0.045, "mean_absolute_difference_as_percent_of_the_mean_size": 7.3, "mean_absolute_difference_in_changes_between_members_as_percent_of_their_mean_size": 29.5}}}]}